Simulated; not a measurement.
{"formula": "YbPdH3", "space_group": "Pm-3m", "property": "optical response and colour of a metal", "method": {"name": "r²SCAN", "program": "dft", "known_error": "In our tests on 21 metals, its reflectance near 633 nm missed the measured one by 4 percentage points in the median, but by 19 to 28 in copper, TiN and AuAl₂, and in an earlier test by 38 in VN."}, "notes": ["The spectrum is that of independent particles, without local fields or spin–orbit coupling. The free electrons' damping isn't calculated, but taken as 0.1 eV. The transitions between bands are smeared by 0.1 eV, and their lifetimes, which would smooth peaks and dips, are left out.", "A reflectance is a flat surface's at normal incidence, and the colour is that of its mirror reflection in daylight. They and ε are means over polarisations. The film is free-standing and has that mean ε, and the sunlight is AM1.5G. The sphere is far smaller than the wavelength, and a value for a range is a mean over photon energy. The dip is the lowest clear local minimum from 390 to 750 nm, and its place is only rough.", "Correlation, which makes the electrons of a narrow f band heavier, is left out, so the real plasma energies are probably lower. r²SCAN misplaces the f levels of Yb, so the transitions from or to them are unreliable.", "The lowest plasmon is taken as the first energy at which ε₁ rises through zero with an ε₂ under 2, or under 5 if that zero is sharp. The strongest peak of energy loss can lie far higher. Over 8 eV ε₁ often grazes zero, so the plasmon can be many eV wide, and another zero could have counted. Its energy hasn't been tested against measurement.", "The remaining notes are on the crystal's structure and ground state.", "r²SCAN binds trivalent Yb too weakly, by about 0.6 eV for each Yb atom beyond its usual error, and divalent YbCl₂ by 0.4, in our tests against measurement. It also puts Yb's filled 4f levels too high, which narrows the gap of a compound of divalent Yb or closes it."], "caution": "The crystal's structure or ground state is in some doubt; see the notes after the results.", "structure": {"cell": {"a": 3.692}, "sites": [["Yb", "1a", 0, 0, 0], ["Pd", "1b", 0.5, 0.5, 0.5], ["H", "3c", 0, 0.5, 0.5]], "relaxed_in": "r²SCAN", "starting_structure": "a calculated one from the Materials Project"}, "values": {"unscreened_plasma_energy_of_free_electrons_eV": 4.31, "lowest_plasmon_eV": 14.7, "interband_onset_eV": null, "reflectance_percent": {"450 nm": 30, "550 nm": 31, "633 nm": 25, "650 nm": 27}, "permittivity_at_633_nm": {"ε1": 0.38, "ε2": 3.9}, "dip_in_reflectance": {"wavelength_nm": 630, "reflectance_percent": 25}, "interband_ε2": {"0.5 eV": 145, "0.75 eV": 33, "1 eV": 11, "1.25 eV": 3.8, "1.5 eV": 2.0, "2 eV": 4.1, "3 eV": 5.3, "5 eV": 3.8}, "colour_CIELAB": {"L*": 62, "a*": -5, "b*": -1, "C*": 5}, "sunlight_absorbed_by_an_opaque_piece_percent": 40, "daylight_through_a_10_nm_film_percent": 57, "absorption_of_a_small_sphere_in_water_um2_per_um3": {"400 to 700 nm": 32, "700 to 1350 nm": 16}, "mean_interband_ε2_from_800_to_2500_nm": 29}, "ground_state": {"method": "r²SCAN", "program": "dft", "energy_above_hull_meV_per_atom": 12, "magnetic_order": "none"}, "notes_on_the_results": {"notes": ["The mean ε₁ first rises through zero at 0.40 eV, but with an ε₂ of 103 that is too damped to count as a plasmon. The lowest zero that is sharp, or has little loss, is the plasmon at 14.70 eV.", "Up to 8 eV, the mean ε₂ of the transitions between bands has local peaks of 150 at 0.5 eV, 6.3 at 2.4 eV, 5.4 at 5.2 eV and 5.3 at 6.1 eV. It is already over 1 at 0.3 eV, the lowest energy that is looked at, so no onset is given. A clear window, in which it stays under 1 just above the plasmon, is looked for only where the plasmon lies under 5 eV.", "Between 0.5 and 5 eV, a small sphere of it in water absorbs with its most prominent peak at 1.72 eV, where its cross-section for each volume is 101 μm² per μm³ and ε is −3.6 + 1.8i. The sphere's plasmon needs ε₁ near −3.5 and a small ε₂.", "The remaining notes are on the crystal's structure and ground state.", "Spin–orbit coupling takes the ground state's density of states at the Fermi level from 0.26 to 1.61 per eV per atom. So large a change may come from a sharp peak, and is then unreliable."]}, "run_times": {"this_property": ["r²SCAN single point with independent-particle optics (5 atoms, 1,372 k-points, 28 empty bands): 3.7 min on 4 vCPUs (AMD EPYC)."]}}